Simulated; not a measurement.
{"formula": "LuPd3", "space_group": "Pm-3m", "property": "relaxed structure and ground state", "method": {"name": "r²SCAN0", "program": "dft", "in_general": "The crystal is relaxed with density functional theory in a plane-wave PAW code, using r²SCAN0, a hybrid of r²SCAN with a quarter of exact exchange, with spin. DFT starts from a learned potential's guess (PET-MAD or PET-OMat) where that lies near the starting structure, and from the starting structure too where the guess goes far. A few collinear magnetic orders are tried wherever a moment survives, and the relaxation keeps the starting symmetry unless such an order lowers it. All this is at 0 K, for perfectly ordered crystals, without zero-point energy, spin–orbit coupling, a Hubbard U or long-range dispersion forces. Here r²SCAN relaxes each crystal first and searches its magnetic orders. r²SCAN0 then relaxes it again on a coarser k-mesh, and its energy is corrected to the usual mesh by the change that r²SCAN shows between the two. In HSE06, where we tested it, that leaves an error of about 2 meV per atom in an insulator, and up to 20 in a metal. Where both functionals give a crystal no moments and a gap of over 0.15 eV, and r²SCAN shows that the coarser mesh displaces its structure, that is corrected in the same way."}, "notes": ["r²SCAN0 began from r²SCAN's result, and ran on a coarser k-mesh. Its energy is corrected to the usual mesh by the change that r²SCAN shows between the two, which in a metal leaves it uncertain by 5 to 20 meV per atom."], "values": {"volume_Å3_per_atom": 16.5, "density_g_per_cm3": 12.44, "formation_energy_eV_per_atom": -1.083, "band_gap_eV": 0.0, "magnetic_order": "none"}, "structure": {"cell": {"a": 4.041}, "sites": [["Lu", "1a", 0, 0, 0], ["Pd", "3c", 0, 0.5, 0.5]], "relaxed_in": "r²SCAN0", "starting_structure": "a measured one from the Crystallography Open Database", "before_relaxation": {"space_group": "Pm-3m", "cell": {"a": 4.029}, "sites": [["Lu", "1a", 0, 0, 0], ["Pd", "3c", 0, 0.5, 0.5]]}}, "measured": ["Measured at an unlisted temperature: a = 4.029 Å (Erdmann and Keller, Journal of Solid State Chemistry 7, 40, 1973; COD 1523562). The relaxed volume is 0.9% larger."], "notes_on_the_results": {"notes": ["Relaxed LuPd₃: space group Pm-3m, 4 atoms in the primitive cell, 16.50 Å³ per atom, 12.44 g/cm³", "Neighbours: Lu has 12 Pd at 2.86 Å [cuboctahedron]. Pd has 4 Lu at 2.86 Å and 8 Pd at 2.86 Å [cuboctahedron].", "Formation energy: −1.083 eV per atom, from hcp Lu (space group P6_3/mmc, ferromagnetic in the lowest state that our search found in r²SCAN0, unlike the real metal) and fcc Pd (space group Fm-3m, ferromagnetic in the lowest state that our search found in r²SCAN0, unlike the real metal).", "Magnetism: no moments. No lower state with moments came from a search in r²SCAN, or from a start with high spins in r²SCAN0.", "r²SCAN had relaxed the crystal to 16.60 Å³ per atom.", "Band gap (r²SCAN0): none, so it is a metal."]}, "run_times": {"this_calculation": ["r²SCAN single point, 6 runs (4 atoms): from 3 s (500 k-points, spin-polarised, light settings) to 6 s (3,456 k-points) on 4 vCPUs (AMD EPYC), summing to 23 s.", "r²SCAN relaxation, 2 runs (4 atoms): 4 s (9×9×9 k-mesh, 5 steps) and 13 s (3,456 k-points, 4 steps) on 4 vCPUs (AMD EPYC).", "r²SCAN0 single point, 3 runs (4 atoms, 500 k-points): from 25 s to 51 s (spin-polarised) on 16 vCPUs (AMD EPYC), summing to 2.0 min.", "r²SCAN0 relaxation (4 atoms, 500 k-points, 4 steps): 73 s on 16 vCPUs (AMD EPYC).", "Together these used 54 vCPU-minutes."]}}